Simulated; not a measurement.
{"formula": "LaRhPdSn", "space_group": "P-3m1", "property": "Bader charges", "method": {"name": "r²SCAN, with Bader's analysis of the density", "program": "our DFT code", "known_error": "In our tests on over 100 crystals, our DFT code's and VASP's mean charges of an element differed by 0.01 e in the median, and by about 0.3 e at most, in perchlorates, where our DFT code's match a calculation with all the electrons."}, "notes": ["A Bader charge is not an oxidation state: in a salt it's usually smaller, and in an alloy it also counts how the atoms share the space.", "Our own script averages the atoms' charges, and gives any maximum of the density on a bond between two like atoms of a non-metal or metalloid to those atoms.", "Electrons between the atoms, as in an electride, count as an atom's unless the density has a maximum there.", "The values leave out spin–orbit coupling."], "structure": {"cell": {"a": 4.586, "c": 9.549}, "sites": [["La", "2d", "1/3", "2/3", 0.2406], ["Rh", "2d", "1/3", "2/3", 0.9318], ["Pd", "2d", "1/3", "2/3", 0.5703], ["Sn", "1a", 0, 0, 0], ["Sn", "1b", 0, 0, 0.5]], "relaxed_in": "r²SCAN", "starting_structure": "a calculated one from the Open Quantum Materials Database"}, "values": {"mean_charges_e": {"La": 1.54, "Rh": -0.91, "Pd": -0.79, "Sn": 0.16}, "mean_basin_volumes_Å3": {"La": 21.6, "Rh": 21.3, "Pd": 21.5, "Sn": 22.5}}, "ground_state": {"method": "r²SCAN", "program": "our DFT code", "energy_above_hull_meV_per_atom": 43, "magnetic_order": "none"}, "run_times": {"this_property": ["Our DFT code, r²SCAN single point with Bader charges (8 atoms, 576 k-points): 23 s on 4 vCPUs (AMD EPYC)."]}}